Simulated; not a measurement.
{"formula": "Tl3Sc(PO4)2", "space_group": "P-3m1", "property": "orbital make-up of the electronic states", "method": {"name": "r²SCAN, with Löwdin's projections of the states", "program": "our DFT code", "known_error": "In our tests on 61 crystals, our DFT code and VASP agreed within 0.05 eV on a centre and 1 point on a share nine times in ten, but another choice of orbitals often changes a share by 10 to 60% of itself, and typically moves a centre by 0.1 eV, or by 0.3 for an early metal's d and 0.7 for a metal's p."}, "notes": ["Our DFT code projects the states on free atoms' orbitals, made orthogonal by Löwdin's method, and our own script averages over energy, so counts and shares are approximate.", "A shell's centre is the mean energy of the middle 80% of its filled states, over all its element's atoms, and its marks are the means around their 10% and 90% points. Its count includes its share of the bonds, so a formally empty shell has one too.", "What a shell has below the lowest energy that is counted, as in the 2s bands of N, O and F, is left out, so its count can be short.", "Energies are from the valence-band top, and states are counted down to −12 eV, or −17 for Tl 6s. A shell may have gaps between its marks, so its centre is a mean and needn't be a level. Weight in a distant band can pull a mark far out, and the centre too.", "The shares of the highest filled and the lowest empty state are means over any states that are degenerate with them. Those within 0.3 eV can differ, since a flatter band nearby can outweigh that state.", "The rest of the states lies in shells that aren't named, such as most elements' outer s, or in no orbital, as between the atoms. Most metals' empty p shells aren't projected on, so their neighbours' counts and shares take in part of that weight.", "The d shell of Sc is wide enough to take in part of the neighbours' states, so its weight in the filled states can be too high.", "These states are calculated without spin–orbit coupling, which would split Tl 6p.", "The remaining notes are on the crystal's structure and ground state.", "The gap in r²SCAN is typically 20 to 30% too narrow, by our tests.", "With spin–orbit coupling a gap in r²SCAN is usually too narrow, so it needn't be nearer the real one than the gap without."], "values": {"filled_shells": {"Tl 6s": {"electrons_per_atom": 1.8, "centre_eV": -2.59, "lower_mark_eV": -5.1, "upper_mark_eV": -0.3}, "Tl 6p": {"electrons_per_atom": 0.6, "centre_eV": -3.16, "lower_mark_eV": -5.5, "upper_mark_eV": -1.1}, "Sc 3d": {"electrons_per_atom": 1.2, "centre_eV": -3.62, "lower_mark_eV": -6.8, "upper_mark_eV": -0.8}, "P 3p": {"electrons_per_atom": 1.0, "centre_eV": -4.97, "lower_mark_eV": -5.7, "upper_mark_eV": -2.8}, "O 2p": {"electrons_per_atom": 5.0, "centre_eV": -2.45, "lower_mark_eV": -5.9, "upper_mark_eV": -0.2}}, "shares_within_0.3_eV_of_the_valence_band_top_percent": {"O 2p": 88, "Tl 6s": 9, "Tl 6p": 1, "the rest": 1}, "shares_within_0.3_eV_of_the_conduction_band_bottom_percent": {"Tl 6p": 77, "O 2p": 8, "Tl 6s": 3, "Sc 3d": 2, "the rest": 11}, "shares_of_the_highest_filled_state_percent": {"O 2p": 98, "Sc 3d": 1, "the rest": 1}, "shares_of_the_lowest_empty_state_percent": {"Tl 6p": 76, "O 2p": 5, "Sc 3d": 3, "Tl 6s": 3, "the rest": 12}}, "structure": {"cell": {"a": 5.493, "c": 8.17}, "sites": [["Tl", "1a", 0, 0, 0], ["Tl", "2d", "1/3", "2/3", 0.2245], ["Sc", "1b", 0, 0, 0.5], ["P", "2d", "1/3", "2/3", 0.7103], ["O", "2d", "1/3", "2/3", 0.8972], ["O", "6i", 0.1799, 0.8201, 0.6477]], "relaxed_in": "r²SCAN", "starting_structure": "a calculated one, made by putting other elements into a structure from the Materials Project or the Crystallography Open Database and relaxing it with the learned potential PET-OMat"}, "ground_state": {"method": "r²SCAN", "program": "our DFT code", "energy_above_hull_meV_per_atom": 25, "magnetic_order": "none"}, "run_times": {"this_property": ["Our DFT code, r²SCAN single point with density of states (14 atoms, 108 k-points, 1,008-point k-mesh for the density of states): 15 s on 16 vCPUs (Intel Xeon)."]}}